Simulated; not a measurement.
{"material": "amorphous As₁₅Ge₆S₇₉", "nominal_atomic_percent": {"As": 15.0, "Ge": 6.0, "S": 79.0}, "how_its_cells_were_made": "A learned potential (a NEP) cooled 6 melts of about 100 atoms (starting temperature 1200 K) at 0.7 K/ps, under 0.3 GPa, and another, PET-MAD, annealed them. VASP, in r²SCAN+rVV10 without spin, then relaxed each glass's atoms and volume at 0 K. The melts were cooled under a load, which was chosen to bring six trial glasses near their measured densities. So fast a quench leaves more disorder than a real glass has, and the composition may really crystallise or unmix.", "cell": "Number 5 of 6. One cell's values scatter about the glass's.", "atoms_in_the_cell": {"As": 16, "Ge": 6, "S": 81}, "structure": {"method": "A learned potential's quench, last relaxed in r²SCAN+rVV10 by our DFT code.", "cubic_cell_side_angstrom": 14.045, "positions_angstrom": {"As": [[8.6, 1.3, 13.65], [1.94, 6.03, 0.03], [2.21, 0.43, 11.22], [7.84, 3.3, 10.8], [0.52, 5.79, 8.51], [9.36, 12.86, 10.07], [11.98, 2.59, 3.59], [8.23, 8.91, 4.93], [5.36, 9.59, 3.05], [12.2, 2.3, 9.86], [3.74, 12.28, 8.63], [13.56, 0.08, 7.43], [4.78, 3.35, 4.99], [6.53, 6.89, 9.23], [4.77, 0.94, 13.03], [0.9, 7.16, 5.64]], "Ge": [[13.81, 8.04, 10.99], [3.05, 3.33, 2.03], [3.86, 6.19, 7.03], [7.92, 9.96, 8.36], [13.97, 4.39, 1.57], [6.42, 1.93, 2.29]], "S": [[11.58, 1.04, 8.09], [0.46, 11.79, 9.54], [5.99, 8.54, 4.95], [0.81, 10.09, 0.65], [1.65, 9.26, 11.18], [13.55, 11.28, 1.91], [4.75, 11.0, 7.05], [4.7, 7.67, 1.98], [1.07, 11.19, 11.46], [9.06, 6.82, 4.42], [6.06, 12.01, 11.46], [1.19, 6.13, 2.2], [12.76, 0.21, 12.78], [0.27, 1.51, 5.74], [3.53, 4.71, 3.69], [7.19, 13.15, 4.18], [9.48, 10.02, 13.9], [5.69, 4.05, 10.63], [12.75, 12.84, 5.74], [9.48, 1.16, 5.22], [7.11, 13.8, 2.24], [2.98, 13.96, 7.27], [12.26, 8.19, 9.29], [8.39, 2.53, 8.71], [9.73, 2.26, 3.48], [7.51, 10.03, 0.3], [4.1, 1.55, 7.75], [0.51, 13.03, 1.94], [9.19, 13.26, 4.68], [12.49, 8.54, 12.75], [7.35, 0.8, 8.32], [6.84, 8.13, 13.59], [1.84, 11.08, 8.24], [0.96, 2.52, 2.19], [3.36, 10.35, 3.76], [3.11, 7.44, 5.31], [12.42, 8.67, 4.26], [1.78, 13.09, 3.63], [0.32, 9.04, 4.47], [11.85, 4.36, 2.18], [7.14, 8.89, 10.17], [4.41, 0.93, 10.82], [12.88, 10.93, 6.7], [13.77, 3.4, 6.19], [10.46, 7.32, 1.47], [2.55, 0.53, 13.44], [11.46, 5.31, 10.9], [6.7, 11.57, 7.36], [4.23, 1.43, 2.17], [6.81, 3.37, 3.91], [0.99, 6.15, 10.72], [11.4, 4.28, 9.04], [7.5, 1.22, 11.66], [4.89, 8.32, 0.03], [8.71, 6.74, 2.41], [6.0, 5.97, 11.28], [13.83, 8.4, 0.31], [10.48, 9.37, 1.55], [8.51, 8.24, 7.07], [3.53, 4.37, 0.13], [5.96, 1.23, 6.87], [0.98, 7.91, 7.8], [11.49, 9.74, 6.0], [5.62, 4.98, 6.38], [10.54, 8.45, 10.28], [2.43, 4.7, 7.83], [10.36, 2.58, 12.96], [4.51, 7.67, 8.56], [11.23, 11.91, 11.07], [0.39, 2.57, 9.34], [7.42, 2.98, 0.59], [11.79, 3.64, 5.58], [8.1, 11.65, 11.55], [1.23, 2.49, 11.22], [9.73, 11.29, 8.44], [11.92, 1.65, 13.95], [0.06, 4.87, 13.46], [11.49, 12.6, 12.96], [5.51, 12.74, 13.27], [3.59, 12.37, 3.14], [9.85, 6.45, 10.98]]}}, "density": {"method": "The volume that VASP's r²SCAN+rVV10 gave after the learned potential's quench.", "known_error": "It was about 4% under the measured density in 32 chalcogenide glasses and films.", "g_per_cm3": 2.54}, "thermal_conductivity": {"method": "Calculated by the harmonic theory of Allen and Feldman, in r²SCAN+rVV10 without spin, by our plane-wave PAW DFT code. That relaxed the cell's atoms again at its volume, to 0.003 eV/Å, and found its force constants by perturbation theory, at 300 eV and Γ. They were interpolated to 4×4×4 wavevectors, with the long-ranged forces of the Born charges. A mode's diffusivity sums its couplings to the others by the heat flux, and we gave that sum's delta function a Gaussian's standard deviation of 0.58 meV, which is four spacings of the lower half of the modes. The modes have Bose–Einstein statistics, and the structure is frozen at every temperature. Anharmonicity, the long free paths of sound waves, any electrons' heat and a film's interfaces are left out.", "known_error": "It usually reads low, and it failed its check on changes. For about 35 chalcogenide glasses and films at room temperature, it gave a median of about 0.75 of the measured value, and 0.6 to 1.15 for eight in ten. Most bulk selenides read about 0.7, as did Ge₂Sb₂Te₅, the best-measured film, while one laboratory's films and two Te-rich glasses mostly read high. It followed the changes among bulk Ge–Ga–Se glasses, but among like tellurides it did worse than assuming none. Other temperatures are unchecked, and many such glasses soften or crystallise below 600 K.", "at_300_k_w_per_m_k": 0.171, "along_x_y_and_z_at_300_k_w_per_m_k": [0.177, 0.158, 0.178], "by_temperature_w_per_m_k": {"100 K": 0.147, "150 K": 0.159, "200 K": 0.165, "250 K": 0.169, "300 K": 0.171, "400 K": 0.173, "500 K": 0.174, "600 K": 0.175}}, "dielectric_response": {"method": "Perturbation theory in r²SCAN+rVV10 by our DFT code, on one shifted k-point, with the ions' part from the harmonic modes at Γ. One soft mode can dominate that part in a cell.", "known_error": "These weren't checked against measurements, and defect levels in a quenched cell's gap can inflate them. In 99 chalcogenide cells the electronic constant was a median 6% above that of a method in VASP, and the static one 9%.", "electronic_dielectric_constant": 5.17, "static_dielectric_constant": 6.29, "mean_born_charges_e": {"As": 1.73, "Ge": 2.66, "S": -0.54}}, "run_times": ["r²SCAN+rVV10 relaxation, perturbation theory with a field and Allen–Feldman sums in our DFT code (103 atoms): 752 s on 16 vCPUs (AMD EPYC)."]}